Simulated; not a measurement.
{"formula": "Ba2AcNpO6", "space_group": "P2_1/c", "property": "band gap", "method": {"name": "HSE06, without phonons or spin–orbit coupling", "program": "dft", "known_error": "We have no test on such magnets, and in our tests on four magnetic dioxides of actinides HSE06 missed the measured gap by 0.3 eV on average."}, "notes": ["Whether the gap is direct is judged in the zone of the magnetic cell, which is twice as large as the crystal's primitive cell and folds its bands.", "Spin–orbit coupling, which is left out, splits a partly filled f shell, and may change this gap markedly.", "The remaining notes are on the crystal's structure and ground state.", "A partly filled 5f shell has several states in r²SCAN, and a calculation can end in one that is up to 0.1 eV per atom above the lowest, with another gap and another ranking of the magnetic orders.", "The ground state's moments on neptunium are the spins alone, without the orbital moments that spin–orbit coupling brings. The real moments on neptunium, and their order, may be quite different, or they may vanish.", "r²SCAN puts the filled 5f levels of neptunium too high and the empty ones too low, so the real gap may be much wider than r²SCAN's, as it was by 1.5 to 2 eV in our tests of three dioxides.", "r²SCAN can choose the wrong magnetic order, or give one to a crystal that really has none."], "caution": "The crystal's structure or ground state is in some doubt; see the notes after the results.", "structure": {"cell": {"a": 6.324, "b": 6.377, "c": 10.926, "beta": 124.82}, "sites": [["Ba", "4e", 0.2569, 0.0344, 0.7494], ["Ac", "2a", 0, 0, 0], ["Np", "2d", 0.5, 0, 0.5], ["O", "4e", 0.174, 0.0342, 0.2687], ["O", "4e", 0.2718, 0.6888, 0.0443], ["O", "4e", 0.3643, 0.2271, 0.0537]], "relaxed_in": "r²SCAN", "starting_structure": "a calculated one from the Alexandria database"}, "values": {"band_gap_eV": 3.2, "gap_type": "direct", "least_direct_gap_eV": 3.2, "band_gap_with_spin_orbit_eV": null}, "ground_state": {"method": "r²SCAN", "program": "dft", "energy_above_hull_meV_per_atom": 6, "band_gap_eV": 1.16, "band_gap_with_spin_orbit_eV": 0.97, "magnetic_order": "antiferromagnetic"}, "notes_on_the_results": {"notes": ["HSE06 with spin–orbit coupling isn't set up here for magnets. The change that the coupling makes in r²SCAN would leave a gap of 3.01 eV, but what it does to this partly filled shell there needn't hold in HSE06.", "The remaining notes are on the crystal's structure and ground state.", "The ground state's band edges weren't searched for again with spin–orbit coupling, so its gap with that may be too wide."]}, "run_times": {"this_property": ["HSE06 single point with band energies, 2 runs (40 atoms, 9 k-points, bands at 2 k-points, spin-polarised): 19 to 29 min each on 32 vCPUs (Intel Xeon).", "PBEsol+U single point, 2 runs (40 atoms, 9 k-points, spin-polarised): 85 s to 2.7 min each on 4 vCPUs (Intel Xeon).", "PBEsol+U search for the lowest filling of the orbitals (40 atoms, 9 k-points, spin-polarised, light settings): 9.7 min on 16 vCPUs (Intel Xeon).", "Together these used 29 vCPU-hours."]}}